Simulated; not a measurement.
{"formula": "Sc2ZrAu4Zn2", "space_group": "Amm2", "property": "Mössbauer parameters", "of": {"nucleus": "197Au"}, "method": {"name": "r²SCAN", "program": "dft", "known_error": "Those of linear gold(I) were 11 to 38% too small, and those of square-planar gold(III) up to 1.9 mm/s off, most of all where the measured one is near zero."}, "notes": ["Spin–orbit coupling is left out, which can move the gradients at and beside Au. In our tests it moved some heavy elements' by next to nothing, and Bi's in Bi₂Se₃ by over half.", "The line was fitted to shifts from −1.47 to +2.45 mm/s, so one outside that range may be further off."], "values": {"sites": {"Au1": {"isomer_shift_mm_per_s": null, "quadrupole_splitting_mm_per_s": -1.76, "Vzz_1e21_V_per_m2": -16.1, "asymmetry": 0.44, "Vzz_axis": "along c (towards a neighbouring Zr)"}, "Au2": {"isomer_shift_mm_per_s": null, "quadrupole_splitting_mm_per_s": 1.43, "Vzz_1e21_V_per_m2": 13.5, "asymmetry": 0.01, "Vzz_axis": "along a"}, "Au3": {"isomer_shift_mm_per_s": null, "quadrupole_splitting_mm_per_s": 3.03, "Vzz_1e21_V_per_m2": 28.4, "asymmetry": 0.19, "Vzz_axis": "along a"}}}, "structure": {"cell": {"a": 3.462, "b": 12.617, "c": 7.581}, "sites": [["Sc", "4d", 0, 0.1861, 0], ["Zr", "2a", 0, 0, 0.3907], ["Au", "2a", 0, 0, 0.7753], ["Au", "2b", 0.5, 0, 0.0785], ["Au", "4e", 0.5, 0.1769, 0.3094], ["Zn", "4e", 0.5, 0.1366, 0.6526]], "relaxed_in": "r²SCAN", "starting_structure": "a calculated one, made by putting other elements into a structure from the Materials Project or the Crystallography Open Database and relaxing it with the learned potential PET-OMat"}, "ground_state": {"method": "r²SCAN", "program": "dft", "energy_above_hull_meV_per_atom": 54, "magnetic_order": "none"}, "notes_on_the_results": {"notes": ["The parameters are for atoms at rest. Velocities are for the γ ray of 77.3 keV. The splitting has the sign of eQVzz, for the ground level's tabulated quadrupole moment Q of +547 mb (Stone, IAEA, INDC(NDS)-0833, 2021). A site's number counts its element's sites in the structure's order.", "At Au1 the isomer shift comes out as +4.83 mm/s.", "At Au2 the isomer shift comes out as +4.11 mm/s.", "At Au3 the isomer shift comes out as +5.89 mm/s.", "By Löwdin's projections in the DFT code, Au1's d orbitals hold 9.68 electrons, and dxy + dx²−y² − (dxz + dyz)/2 − dz² is +0.04, with z along the axis of Vzz; Au2's d orbitals hold 9.61 electrons, and dxy + dx²−y² − (dxz + dyz)/2 − dz² is −0.02, with z along the axis of Vzz; Au3's d orbitals hold 9.58 electrons, and dxy + dx²−y² − (dxz + dyz)/2 − dz² is −0.01, with z along the axis of Vzz. These counts move charge from anions to cations, so they compare only between sites with like neighbours, and to about 0.03 electron. A positive imbalance makes Vzz more positive, but uneven p orbitals, which aren't counted, often outweigh it.", "The isomer shift is against a source in Pt, from the density at the nucleus by a straight line that is fitted to the measured shifts of 12 sites. It misses those by nearly a fifth of their range, so the shift isn't given as a value."]}, "run_times": {"this_property": ["r²SCAN single point with electric field gradients (9 atoms, 2,496 k-points): 69 s on 16 vCPUs (Intel Xeon).", "r²SCAN single point with electric field gradients on a coarser k-mesh as a check (9 atoms, 1,248 k-points): 99 s on 4 vCPUs (Intel Xeon).", "r²SCAN single point (9 atoms, 528 k-points): 55 s on 4 vCPUs (AMD EPYC).", "Together these used 29 vCPU-minutes."]}}